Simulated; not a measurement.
{"formula": "Fe3Co", "space_group": "P4/mmm", "property": "phonon-limited electrical resistivity", "method": {"name": "Harmonic phonons and their coupling to each spin's electrons by linear response in PBEsol, without spin–orbit coupling, and then the Boltzmann equation with the spins held in the ground state's order, whose result our own script scales to the converged plasma energies", "program": "dft", "known_error": "It leaves out magnons and disorder of the spins, and in our tests it gave 0.24 to 0.79 times the measured resistivities of seven magnets that are ordered at 300 K, and Fe's current a polarisation of 21%, against 77% measured in a film (arXiv:2412.20531)."}, "notes": ["Its metals are perfectly ordered here, and a real alloy of them may not be. The resistivity is the ordered model's. Scattering by disorder is left out, and can far outweigh the phonons', so the disordered alloy's may be many times higher.", "The mesh of phonons stands for a supercell 11 Å wide.", "The resistivity that is given without an axis is the inverse of the conductivity's mean over directions, any mean free path is a mean too, and each plasma energy a root mean square.", "The current is shared between the spins by Ziman's formula, as if only phonons scattered, and no collision flipped a spin.", "Magnons and disorder of the spins are left out. They add to the resistivity and mix the two spins' currents, the more so the nearer the ordering temperature is, which isn't calculated here.", "A magnet's phonons are interpolated plainly, with no correction from the mesh for the Fermi surface, which can put λ a fifth or more off.", "These numbers are for spins that are held in order, which can itself make directions differ. If the real crystal orders only below 300 K, or not at all, then at 300 K its current isn't polarised, and any disordered moments may scatter more than the phonons do.", "It's in PBEsol since we don't run r²SCAN's linear response on magnets.", "The remaining notes are on the crystal's structure and ground state.", "r²SCAN puts the magnetic metals Cr, Fe and Co too low in energy beside many of their compounds, so one that has been made can seem unstable, most of all where that element is among its competing phases.", "r²SCAN can give a metal moments that are too large, or that the real one lacks, and can choose the wrong order."], "caution": "Some of these results are doubtful; see the notes after them.", "structure": {"cell": {"a": 4.022, "c": 2.834}, "sites": [["Fe", "1a", 0, 0, 0], ["Fe", "2e", 0, 0.5, 0.5], ["Co", "1c", 0.5, 0.5, 0]], "relaxed_in": "r²SCAN", "starting_structure": "a calculated one from the Materials Project"}, "values": {"resistivity_300K_microohm_cm": 5.4, "resistivity_by_axis_300K_microohm_cm": {"a": 5.7, "c": 4.8}, "current_weighted_mean_free_path_300K_nm": 24, "currents_spin_polarisation_towards_the_majority_percent": 77, "largest_size_of_that_polarisation_along_any_direction_percent": 80, "carriers_by_spin": {"majority": {"plasma_energy_eV": 4.8, "states_at_fermi_level_per_eV_per_atom": 0.33, "electron_phonon_coupling_lambda": 0.13, "transport_electron_phonon_coupling": 0.14}, "minority": {"plasma_energy_eV": 2.5, "states_at_fermi_level_per_eV_per_atom": 0.37, "electron_phonon_coupling_lambda": 0.29, "transport_electron_phonon_coupling": 0.29}}}, "ground_state": {"method": "r²SCAN", "program": "dft", "energy_above_hull_meV_per_atom": 5, "magnetic_order": "ferromagnetic"}, "notes_on_the_results": {"notes": ["The values aren't for the structure given, but for the one to which it relaxes again in PBEsol, where its volume is 4.1% smaller. The moments within its atoms' spheres are 11% below the ground state's, and its net moment is 9.02 μB per formula unit, against the ground state's 9.77.", "Any mean free path isn't scaled to the converged plasma energies, and its convergence wasn't checked. With an eighth of the points on the mesh for the Fermi surface, the resistivity differs by up to 2%. For any spin that carries much of the current, the full mesh's density of states is within 3% of the converged one. The phonons' own mesh wasn't refined. At q = (0.5, 0, 0), q = (0.5, 0, 0.5), q = (0.5, 0.5, 0) and q = (0.5, 0.5, 0.5) in the reciprocal axes of the cell that is given, where a distortion would double the primitive cell, the phonons are merely interpolated, so an instability there could be missed."]}, "run_times": {"this_property": ["PBEsol single point (4 atoms, 180 k-points, spin-polarised): 3 s on 4 vCPUs (Intel Xeon 6975P-C).", "PBEsol relaxation (4 atoms, 784 k-points, spin-polarised, 6 steps): 7 s on 4 vCPUs (Intel Xeon 6975P-C).", "PBEsol relaxation (4 atoms, 4,608 k-points, spin-polarised, 7 steps): 22 s on 16 vCPUs (AMD EPYC).", "PBEsol DFPT electron–phonon coupling with its ground state and Boltzmann resistivity (4 atoms, 972 k-points, 36-point q-mesh, 18,432-point fine k- and q-mesh, spin-polarised): 21 min on 60 vCPUs (Intel Xeon).", "Together these used 22 vCPU-hours."]}}